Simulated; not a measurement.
{"formula": "Li2O", "space_group": "Fm-3m", "property": "point defect", "of": {"defect": "Na on Li's site"}, "method": {"name": "r²SCAN supercell at one k-point, searched from several starting structures in PBEsol, corrected for its size, and set against HSE06's band edges", "program": "VASP 6.6.1, with our DFT code for the band edges and the permittivity, and pydefect 0.10.1 for the correction", "known_error": "This sort of defect wasn't checked systematically, but donors' levels deeper than 0.1 eV were 0.4 eV from measured ones on average, and anion vacancies' 0.6 eV, and localised holes were up to 0.8 eV too deep; formation energies were 0.5 eV off for Schottky and Frenkel pairs, nearly all in halides, and a like calculation of neutral oxygen vacancies was 0.8 eV off."}, "notes": ["O₂ is taken as no richer than at 1000 K and 1 bar, and all else is at 0 K.", "An electron that might trap itself beside it wasn't sought. Only the nearest neighbours are listed, so longer bonds may be left out. HSE06 often makes so wide a gap too narrow, by a few tenths of an eV or, in the widest, by over 2 eV, so levels may lie further from one edge or both than is given, and one just inside the true gap may be missed. The edges' error also passes into the formation energies of charged states, and of those with a shallow or localised carrier.", "The remaining notes are on the crystal's structure and ground state.", "The gap in r²SCAN is typically 20 to 30% too narrow, by our tests."], "caution": "Some of these results are doubtful; see the notes after them.", "values": {"host_band_gap_eV": 6.66, "stable_charges": [1, 0], "transition_levels": [{"charges": "+1/0", "above_valence_band_eV": 0.73, "below_conduction_band_eV": 5.92, "kind": "hole localised at the defect"}], "formation_energy_with_fermi_level_at_valence_band_top_eV": {"+1": 0.13, "0": 0.86}, "formation_energy_with_fermi_level_in_mid_gap_eV": 0.86, "growth_for_these_energies": {"favours_the_defect": "most", "chemical_potentials_from_elements_at_0_K_eV": {"Na": -1.48, "Li": -2.42}, "in_equilibrium_with": ["solid Na₂O from the Materials Project"]}, "unpaired_electrons": {"+1": 1, "0": 0}, "capture_of_a_carrier": {"charge_before": 1, "captures": "electron", "zero_phonon_line_eV": 5.92, "relaxation_energy_eV": 1.04, "mean_phonon_energy_meV": 74, "huang_rhys_factor": 14.1, "classical_barrier_to_nonradiative_capture_eV": 5.72, "emission_peak_if_radiative_eV": 4.88, "emission_width_at_300_K_eV": 0.69}}, "structure": {"cell": {"a": 4.573}, "sites": [["Li", "8c", 0.25, 0.25, 0.25], ["O", "4a", 0, 0, 0]], "relaxed_in": "r²SCAN", "starting_structure": "a measured one from the Crystallography Open Database"}, "ground_state": {"method": "r²SCAN", "program": "our DFT code", "energy_above_hull_meV_per_atom": 0, "magnetic_order": "none"}, "notes_on_the_results": {"notes": ["Charges from +2 to −2 were calculated, in a supercell of 81 atoms whose images lie 9.7 Å apart. There, at one mean-value k-point, away from Γ, VASP relaxed 15 defect structures with PBEsol, and then, with r²SCAN, the best at each charge that the defect held. A relaxation stops, often at its first step in the second functional, once it is predicted to gain under 4 meV more in the first or 8 meV in the second, and that gain is counted. One that runs out of steps may have up to 50 meV left. The size correction (after Kumagai and Oba) uses a static permittivity of 7.0.", "Aligned by the mean electrostatic potential, HSE06's valence-band top lies 0.82 eV below r²SCAN's, and its conduction-band bottom 0.08 eV above r²SCAN's, whose gap is 5.76 eV with the supercell's settings. Unless it is said below, a deep level stays put while those edges move, so its depth changes by that edge's shift.", "At the level (+1/0) the hole is localised on a single O (one with 7 Li and 1 Na neighbours). Its energy is taken from the orbital that it empties, in the distorted cell with that orbital filled, since r²SCAN would spread it out, and moves with the valence-band top from r²SCAN to HSE06.", "At a charge of 0, it has 4 O at 2.12 Å and 6 Li at 2.35 Å, where Li had 4 O at 1.98 Å and 6 Li at 2.29 Å. At a charge of +1 the defect has the localised hole. 63% of its orbital is on one O, with 16% on another O nearby. The first O's 7 bonds to Li, of 1.88 to 2.07 Å, lengthen by between 0.03 and 0.27 Å, and its bond to Na, of 2.12 Å, shortens by 0.02 Å.", "At a charge of +1 the defect can capture an electron from the conduction-band bottom, which frees 5.92 eV. The atoms then move, by 1.2 amu^½ Å in mass-weighted distance, and give 1.04 eV to phonons, so the emission peaks at 4.88 eV. Of that relaxation, 0.48 eV is the correction for the cell's size, mostly for the ions' polarisation beyond it. The motion and its forces are only those within the cell. By the forces that set off that motion, the phonons' mean energy is 74 meV, and so the Huang–Rhys factor is 14. That makes the band 0.65 eV wide at half its height in the cold, and 0.69 eV at 300 K. The two states' parabolas cross 5.7 eV up, which is the classical barrier to capture without light. Any error in HSE06's gap passes into these energies. Stiff modes rule the phonons' mean energy, so the Huang–Rhys factor is a lower bound. In our tests in GaN, this method's emission peaks were 0.15 to 0.9 eV too low.", "By this method a hole also traps itself in the perfect crystal, by 0.48 eV, so no more than the rest of its depth binds it to the defect.", "With the Fermi level at the valence-band top, the formation energy is 2.67 eV at a charge of +2. By these runs that charge is never stable, and in a larger cell the defect may not keep it."]}, "run_times": {"this_property": ["Our DFT code, r²SCAN single point (3 atoms, 7×7×7 k-mesh): 1 s on 4 vCPUs (AMD EPYC).", "Our DFT code, HSE06 single point with band energies (3 atoms, 6×6×6 k-mesh, bands at 1 k-point): 3 s on 16 vCPUs (Intel Xeon).", "Our DFT code, r²SCAN single point with band energies (3 atoms, 9×9×9 k-mesh, bands at 4 k-points): 1 s on 4 vCPUs (AMD EPYC).", "Our DFT code, r²SCAN DFPT Γ-point phonons, permittivity and Born charges with their ground state (3 atoms, 7×7×7 k-mesh): 3 s on 4 vCPUs (AMD EPYC).", "pydefect, finite-size charge corrections, 16 runs: 2 to 3 s each on 4 vCPUs (Intel Xeon), summing to 34 s.", "Its runs, timed or not, include those on the perfect crystal, and any on an element, but not those behind its hull of competing phases."]}}